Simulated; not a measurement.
{"formula": "K4TlCl5", "space_group": "Immm", "property": "electric field gradients and quadrupole couplings", "method": {"name": "r²SCAN+rVV10", "program": "dft", "known_error": "In our tests on 74 crystals, 83 quadrupole couplings of various elements lay typically 10% from the measured ones, and within 25% four times in five, though small ones can be far off."}, "notes": ["The gradients are for atoms at rest. Vzz is the tensor's principal value of largest size. A coupling is the size of eQVzz/h, for the isotope's tabulated quadrupole moment Q (Stone, IAEA, INDC(NDS)-0833, 2021). A site's number counts its element's sites in the structure's order.", "Spin–orbit coupling is left out, which can move the gradients at and beside Tl. In our tests it moved some heavy elements' by next to nothing, and Bi's in Bi₂Se₃ by over half.", "We haven't compared a gradient at Tl with measurement, so the known error doesn't cover it.", "The remaining notes are on the crystal's structure and ground state.", "Without spin–orbit coupling, the gap in r²SCAN+rVV10 of a halide of Tl or Pb is typically about 10% too narrow.", "With spin–orbit coupling a gap in r²SCAN+rVV10 is usually too narrow, so it needn't be nearer the real one than the gap without."], "caution": "Some of these results are doubtful; see the notes after them.", "structure": {"cell": {"a": 4.417, "b": 6.261, "c": 22.201}, "sites": [["K", "4i", 0, 0, 0.2019], ["K", "4i", 0, 0, 0.4002], ["Tl", "2a", 0, 0, 0], ["Cl", "2d", 0.5, 0, 0.5], ["Cl", "4j", 0.5, 0, 0.1039], ["Cl", "4j", 0.5, 0, 0.301]], "relaxed_in": "r²SCAN+rVV10", "starting_structure": "a calculated one from the Alexandria database"}, "values": {"sites": {"K1": {"Vzz_1e21_V_per_m2": 0.12, "asymmetry": 0.35, "isotope": "39K", "quadrupole_coupling_size_MHz": 0.174, "highest_NQR_line_MHz": 0.089}, "K2": {"Vzz_1e21_V_per_m2": 0.046, "asymmetry": 0.49, "isotope": "39K", "quadrupole_coupling_size_MHz": 0.067, "highest_NQR_line_MHz": 0.035}, "Tl": {"Vzz_1e21_V_per_m2": -2.95, "asymmetry": 0.58}, "Cl1": {"Vzz_1e21_V_per_m2": 2.12, "asymmetry": 0.09, "Vzz_axis": "along b (towards a neighbouring Tl)", "isotope": "35Cl", "quadrupole_coupling_size_MHz": 4.18, "highest_NQR_line_MHz": 2.09}, "Cl2": {"Vzz_1e21_V_per_m2": -0.9, "asymmetry": 0.54, "Vzz_axis": "along b (towards a neighbouring K)", "isotope": "35Cl", "quadrupole_coupling_size_MHz": 1.79, "highest_NQR_line_MHz": 0.936}, "Cl3": {"Vzz_1e21_V_per_m2": 0.021, "asymmetry": 0.87, "Vzz_axis": "along b (towards a neighbouring K)", "isotope": "35Cl", "quadrupole_coupling_size_MHz": 0.042, "highest_NQR_line_MHz": 0.023}}}, "ground_state": {"method": "r²SCAN+rVV10", "program": "dft", "energy_above_hull_meV_per_atom": 8, "magnetic_order": "none"}, "notes_on_the_results": {"notes": ["By Löwdin's projections, Cl1's p orbital along the axis of Vzz holds 1.81 electrons, and the two across it 1.93 each on average; Cl2's p orbital along the axis of Vzz holds 1.93 electrons, and the two across it 1.88 each on average; Cl3's p orbital along the axis of Vzz holds 1.94 electrons, and the two across it 1.94 each on average. These counts move charge from anions to cations, so they compare only between sites with like neighbours, and to about 0.03 electron. In our tests an imbalance of under 0.2 electron followed the gradient poorly.", "Where the asymmetry is near 1, Vzz's sign and axis say little."]}, "run_times": {"this_property": ["r²SCAN+rVV10 single point with electric field gradients (10 atoms, 120 k-points): 25 s on 4 vCPUs (Intel Xeon).", "r²SCAN+rVV10 single point (10 atoms, 120 k-points): 31 s on 4 vCPUs (Intel Xeon).", "Together these used 3.7 vCPU-minutes."]}}